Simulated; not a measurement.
{"formula": "BaIn(BF4)F2", "space_group": "P1", "property": "Seebeck coefficient against doping and temperature", "of": {"carriers": "electrons"}, "method": {"name": "Boltzmann equation at a constant relaxation time, on HSE06's bands with spin–orbit coupling, as our own script fitted them to its levels and r²SCAN's", "program": "The DFT code and BoltzTraP2 26.3.1", "known_error": "In our only tests with gaps over 1 eV in r²SCAN, on three oxides and TiCoSb, whose gaps reach 2.2 eV, it fell short of all 14 measured coefficients, typically by a third."}, "notes": ["BoltzTraP2 interpolated the bands from 351 k-points that symmetry leaves distinct, and misses further points near the edges by about 1 meV.", "Each mass is that of one parabolic band with as many electrons and the same conductivity or Seebeck coefficient.", "The values without an axis are for grains of all orientations side by side. In so low a symmetry the axes are the conductivity's principal ones, which are found anew at each doping and temperature.", "While one sign of carrier conducts, the coefficient depends on how the relaxation time changes with energy, and not on its length. The second set of values has scattering in proportion to the density of states, which in doped crystals missed measurements by more, nearly always falling short, and sometimes had the wrong sign.", "Doping only moves the Fermi level in the static crystal's bands, which is crude at 10²¹ per cm³. Phonon drag and polarons are left out, and whether the crystal can be so doped or so heated isn't calculated.", "The remaining notes are on the crystal's structure and ground state.", "The gap of a halide in r²SCAN is typically 25 to 35% too narrow, by our tests."], "caution": "Some of these results are doubtful; see the notes after them.", "structure": {"cell": {"a": 4.511, "b": 4.8, "c": 7.401, "alpha": 70.74, "beta": 73.52, "gamma": 90.17}, "sites": [["Ba", "1a", 0, 0, 0], ["In", "1a", 0.63, 0.7345, 0.6176], ["B", "1a", 0.2752, 0.3627, 0.2911], ["F", "1a", 0.1318, 0.5813, 0.8339], ["F", "1a", 0.2669, 0.202, 0.4864], ["F", "1a", 0.3943, 0.6591, 0.2364], ["F", "1a", 0.4608, 0.2396, 0.1544], ["F", "1a", 0.589, 1.0221, 0.8134], ["F", "1a", 0.9752, 0.361, 0.2693]], "relaxed_in": "r²SCAN", "starting_structure": "a calculated one from the Alexandria database"}, "values": {"net_doping_per_cm3": [1e+18, 1e+19, 1e+20, 1e+21], "seebeck_coefficient_microvolt_per_K": {"300 K": [-470, -275, -107, -39], "600 K": [-563, -366, -182, -75], "900 K": [-627, -429, -240, -104]}, "seebeck_coefficient_with_scattering_by_density_of_states_microvolt_per_K": {"300 K": [-418, -226, -70, 23], "600 K": [-506, -309, -127, 10], "900 K": [-557, -359, -169, -11]}, "seebeck_coefficient_by_axis_microvolt_per_K": {"best conducting": {"300 K": [-470, -275, -108, -40], "600 K": [-563, -366, -182, -86], "900 K": [-626, -428, -239, -118]}, "second": {"300 K": [-470, -275, -108, -43], "600 K": [-566, -369, -186, -71], "900 K": [-635, -437, -249, -98]}, "third": {"300 K": [-468, -273, -105, -30], "600 K": [-558, -361, -176, -61], "900 K": [-618, -420, -230, -89]}}, "conductivity_over_relaxation_time_1e18_per_ohm_m_s": {"300 K": [0.033, 0.33, 3.1, 23], "600 K": [0.031, 0.3, 2.9, 22], "900 K": [0.027, 0.27, 2.6, 19]}, "conductivity_over_relaxation_time_by_axis_1e18_per_ohm_m_s": {"best conducting": {"300 K": [0.039, 0.39, 3.7, 27], "600 K": [0.036, 0.36, 3.5, 26], "900 K": [0.032, 0.32, 3.1, 24]}, "second": {"300 K": [0.034, 0.34, 3.3, 26], "600 K": [0.032, 0.32, 3.1, 24], "900 K": [0.029, 0.29, 2.9, 22]}, "third": {"300 K": [0.026, 0.25, 2.4, 15], "600 K": [0.023, 0.23, 2.2, 14], "900 K": [0.02, 0.2, 1.9, 13]}}, "fermi_level_above_the_conduction_band_bottom_eV": {"300 K": [-0.08, -0.01, 0.08, 0.35], "600 K": [-0.21, -0.09, 0.06, 0.32], "900 K": [-0.37, -0.19, 0.0, 0.29]}, "conductivity_mass_in_electron_masses": {"300 K": [0.86, 0.86, 0.9, 1.2], "600 K": [0.92, 0.92, 0.96, 1.3], "900 K": [1.0, 1.0, 1.1, 1.4]}, "seebeck_mass_in_electron_masses": {"300 K": [0.83, 0.83, 0.84, 1.3], "600 K": [0.86, 0.86, 0.88, 1.3], "900 K": [0.94, 0.94, 0.97, 1.3]}, "highest_power_factor_over_relaxation_time_1e10_W_per_m_K2_s": {"300 K": 3.7, "600 K": 12, "900 K": 21}, "doping_at_that_power_factor_per_cm3": {"300 K": 6e+19, "600 K": 1e+21, "900 K": 9e+20}, "seebeck_coefficient_at_that_power_factor_microvolt_per_K": {"300 K": -135, "600 K": -75, "900 K": -109}, "with_a_coefficient_of_at_least_100_microvolt_per_K": {"highest_power_factor_over_relaxation_time_1e10_W_per_m_K2_s": {"600 K": 10}, "doping_at_that_power_factor_per_cm3": {"600 K": 4e+20}, "seebeck_coefficient_at_that_power_factor_microvolt_per_K": {"600 K": -100}}, "gap_of_these_bands_eV": 4.5}, "ground_state": {"method": "r²SCAN", "program": "dft", "energy_above_hull_meV_per_atom": 52, "magnetic_order": "none"}, "notes_on_the_results": {"notes": ["The bands are r²SCAN's, corrected by a fit to HSE06's own levels at 63 k-points. Near the edges the fit misses a point that is left out of it by about 1 meV, on average.", "The bands have a gap of 4.50 eV, against a gap of 3.94 eV in r²SCAN with spin–orbit coupling.", "Within 0.3 eV of their bottom, the conduction bands have minima at the zone-boundary point k = (0, 0, 0.5) (one valley). Here k is in the reciprocal axes of the conventional cell. Valleys with a barrier of under 15 meV between them count as one.", "The highest power factor is sought among the dopings of 10¹⁷ to 10²¹ per cm³ that give the coefficient the carriers' own sign, and leave the Fermi level within 0.5 eV of the gap. At 600 K it is still rising at one of those limits. At 600 K its coefficient is under 100 μV/K in size, so the carriers' own conduction of heat would leave a poor thermoelectric.", "The remaining notes are on the crystal's structure and ground state.", "The crystal's relaxation moved far from the starting structure."]}, "run_times": {"this_property": ["r²SCAN+SOC single point with band energies, 5 runs (9 atoms, 72 k-points): from 11 s (bands at 7 k-points) to 33 s (bands at 161 k-points) on 16 vCPUs (AMD EPYC), summing to 1.7 min.", "Gaussian-process model of a hybrid's correction to the bands, 3 runs: 2 s each on 4 vCPUs (AMD EPYC), summing to 6 s.", "HSE06+SOC single point with band energies, 2 runs (9 atoms, 48 k-points, light settings): 55 s (bands at 21 k-points) and 55 s (bands at 16 k-points) on 16 vCPUs (AMD EPYC).", "BoltzTraP2, band interpolation and Boltzmann transport (9 atoms, 6 bands, 351 irreducible k-points): 11 s on 4 vCPUs (AMD EPYC).", "BoltzTraP2, band interpolation and search for valleys (9 atoms, 6 bands, 351 irreducible k-points): 7 s on 4 vCPUs (AMD EPYC).", "Together these used 58 vCPU-minutes."]}}